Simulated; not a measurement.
{"material": "amorphous Hf₇₃Si₂₇ oxide", "nominal_atomic_percent": {"Hf": 24.33, "O": 66.67, "Si": 9.0}, "how_its_cells_were_made": "The learned potential PET-MAD-S 1.6 cooled 6 melts of about 100 atoms (starting temperature 4200 to 4500 K) at 93 to 98 K/ps, with its pressure corrected to DFT's, to 45% of their starting temperature, and then to 300 K in a few ps. VASP, in r²SCAN+rVV10 without spin, then relaxed each glass's atoms and volume at 0 K. Springs kept the hot anions from pairing. So fast a quench leaves more disorder than a real glass has, and the composition may really crystallise or unmix.", "cell": "Number 4 of 6. One cell's values scatter about the glass's.", "atoms_in_the_cell": {"Hf": 25, "O": 68, "Si": 9}, "structure": {"method": "A learned potential's quench, last relaxed in r²SCAN+rVV10 by our DFT code.", "cubic_cell_side_angstrom": 10.971, "positions_angstrom": {"Hf": [[6.4, 4.5, 2.14], [7.08, 7.39, 8.54], [5.05, 9.77, 9.6], [0.52, 2.96, 5.59], [7.6, 0.09, 6.47], [3.19, 0.64, 3.81], [6.85, 7.46, 0.93], [8.36, 10.23, 1.54], [8.62, 2.95, 8.04], [3.72, 3.79, 4.2], [0.51, 1.18, 2.28], [1.75, 8.58, 4.31], [4.87, 3.95, 7.71], [10.19, 8.37, 7.23], [4.26, 6.14, 10.25], [8.85, 5.51, 6.19], [1.47, 5.63, 7.07], [9.5, 6.98, 2.78], [9.76, 6.17, 10.06], [2.47, 9.58, 7.49], [4.3, 6.85, 6.42], [8.63, 1.97, 3.17], [10.32, 10.47, 4.77], [4.38, 1.33, 1.03], [8.64, 10.13, 9.46]], "O": [[3.06, 8.87, 9.31], [10.94, 1.02, 6.28], [2.98, 6.56, 8.27], [4.85, 10.88, 2.69], [0.72, 9.45, 6.08], [9.58, 3.53, 6.2], [9.73, 7.2, 0.73], [2.39, 2.2, 4.85], [6.83, 9.46, 8.36], [5.46, 5.74, 0.82], [1.67, 0.6, 8.25], [10.92, 5.58, 2.6], [4.2, 10.19, 0.47], [2.52, 6.9, 10.79], [5.07, 2.93, 5.66], [0.66, 6.25, 9.12], [7.65, 6.03, 2.1], [2.94, 9.36, 2.83], [9.99, 4.4, 10.85], [5.89, 0.83, 10.33], [4.17, 4.39, 9.46], [10.69, 8.52, 3.85], [7.2, 3.15, 3.97], [9.62, 10.59, 0.08], [8.1, 0.76, 8.31], [1.01, 8.46, 8.39], [2.36, 4.32, 2.81], [2.46, 1.05, 1.89], [8.18, 2.53, 10.35], [6.42, 3.04, 8.78], [5.06, 8.04, 4.97], [8.87, 5.98, 4.36], [8.29, 3.52, 1.78], [5.78, 2.96, 0.62], [10.69, 6.53, 6.58], [7.64, 6.46, 10.19], [1.09, 4.86, 4.96], [4.52, 8.85, 7.24], [10.69, 2.35, 3.69], [9.9, 10.96, 2.75], [3.34, 10.14, 5.4], [3.56, 5.0, 6.2], [5.2, 4.93, 3.62], [2.06, 6.83, 3.55], [5.26, 8.24, 1.87], [5.9, 10.6, 5.61], [9.18, 8.17, 9.01], [4.33, 2.31, 2.96], [6.93, 4.58, 6.3], [5.45, 7.8, 9.99], [7.44, 0.9, 2.04], [8.17, 7.28, 6.88], [1.2, 10.91, 3.89], [10.35, 10.38, 8.3], [8.87, 4.91, 8.38], [10.22, 2.07, 1.07], [8.59, 0.69, 4.78], [1.17, 3.76, 7.29], [5.55, 6.16, 7.88], [9.02, 9.63, 6.15], [8.05, 8.51, 2.43], [7.38, 2.12, 6.45], [3.99, 0.03, 8.34], [3.22, 1.64, 10.35], [2.43, 7.64, 6.08], [3.55, 2.49, 7.79], [10.36, 2.1, 8.61], [7.24, 9.41, 10.97]], "Si": [[6.52, 2.33, 10.25], [3.12, 1.35, 8.78], [9.22, 3.19, 0.49], [1.95, 7.43, 9.34], [0.04, 0.83, 7.92], [4.31, 9.49, 1.98], [6.64, 3.21, 5.48], [1.32, 5.41, 3.37], [4.83, 9.45, 5.71]]}}, "density": {"method": "The volume that VASP's r²SCAN+rVV10 gave after the learned potential's quench.", "known_error": "It was 4% from the measured density (root mean square) in 45 oxide glasses and dense films.", "g_per_cm3": 7.3}, "thermal_conductivity": {"method": "Calculated by the harmonic theory of Allen and Feldman, in r²SCAN+rVV10 without spin, by our plane-wave PAW DFT code. That relaxed the cell's atoms again at its volume, to 0.003 eV/Å, and found its force constants by perturbation theory, at 500 eV and Γ. They were interpolated to 4×4×4 wavevectors, with the long-ranged forces of the Born charges. A mode's diffusivity sums its couplings to the others by the heat flux, and we gave that sum's delta function a Gaussian's standard deviation of 1.2 meV, which is four spacings of the lower half of the modes. The modes have Bose–Einstein statistics, and the structure is frozen at every temperature. Anharmonicity, the long free paths of sound waves, any electrons' heat and a film's interfaces are left out.", "known_error": "It usually reads low, and it failed its check on films. For about 55 bulk oxide glasses at room temperature, it gave a median 0.8 of the measured value, and 0.65 to 1.1 for eight in ten. About a quarter of those were measured as diffusivities, which we multiplied by our own heat capacities. For 19 oxide and nitride films the median was 0.8 too, but that range was 0.5 to 1.6, and it predicted the changes between one laboratory's films no better than assuming none. In–Zn and In–Ga–Zn oxides read 0.45 to 0.75, and no oxide of Hf or Zr could be checked. Other temperatures are nearly unchecked, and the cold values can be much lower still, as Si₃N₄'s was at 100 K.", "cautions": ["Some of these results are doubtful; see the notes after them."], "at_300_k_w_per_m_k": 0.624, "along_x_y_and_z_at_300_k_w_per_m_k": [0.63, 0.655, 0.587], "by_temperature_w_per_m_k": {"100 K": 0.315, "150 K": 0.427, "200 K": 0.513, "250 K": 0.577, "300 K": 0.624, "400 K": 0.685, "500 K": 0.72, "600 K": 0.742}, "notes_on_the_results": {"cautions": ["In this cell, some interpolated modes away from Γ are imaginary, and are left out."]}}, "dielectric_response": {"method": "Perturbation theory in r²SCAN+rVV10 by our DFT code, on a shifted 2×2×2 mesh, with the ions' part from the harmonic modes at Γ. One soft mode can dominate that part in a cell.", "known_error": "These weren't themselves checked against measurements. In 356 oxide cells both constants were a median 2% above those of a method in VASP, whose static constant erred by about 25% against measured oxides. That one was 1.6 to 1.8 times too high for five of nine films with much La or Zr, and only 0.4 to 0.6 of the four highest measured constants, those of Nb₂O₅, SrTa₂O₆, LaLuO₃ and a bismuth borate.", "electronic_dielectric_constant": 3.65, "static_dielectric_constant": 14.0, "mean_born_charges_e": {"Hf": 4.76, "O": -2.21, "Si": 3.49}}, "run_times": ["r²SCAN+rVV10 relaxation, perturbation theory with a field and Allen–Feldman sums in our DFT code (102 atoms): 750 s on 16 vCPUs (AMD EPYC)."]}